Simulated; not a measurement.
{"formula": "Cu2O3", "space_group": "Fdd2", "property": "point defect", "of": {"defect": "F on O's site", "site": ["O", "8a", 0, 0, 0.0763]}, "method": {"name": "r²SCAN supercell at one k-point, searched from several starting structures in PBEsol, corrected for its size, and set against HSE06's band edges", "program": "VASP 6.6.1, with our DFT code for the band edges and the permittivity, and pydefect 0.10.1 for the correction"}, "notes": ["Only the nearest neighbours are listed, so longer bonds may be left out."], "caution": "Some of these results are doubtful; see the notes after them.", "structure": {"cell": {"a": 9.577, "b": 11.875, "c": 3.446}, "sites": [["Cu", "16b", 0.1165, 0.2031, 0], ["O", "8a", 0, 0, 0.0763], ["O", "16b", 0.018, 0.3318, 0.1223]], "relaxed_in": "r²SCAN", "starting_structure": "a calculated one from the Alexandria database"}, "values": {"host_band_gap_eV": 1.54, "stable_charges": [1, 0], "further_charges_may_be_stable": true, "transition_levels": [{"charges": "+1/0", "above_valence_band_eV": null, "below_conduction_band_eV": null}], "formation_energy_with_fermi_level_at_valence_band_top_eV": {"+1": -1.02, "0": null}, "formation_energy_with_fermi_level_in_mid_gap_eV": -0.25, "growth_for_these_energies": {"chemical_potentials_from_elements_at_0_K_eV": {"F": -1.98, "O": 0.0}, "in_equilibrium_with": ["the phases into which the crystal would decompose, in its place", "solid Cu₃O₄ (structure by analogy)", "solid Cu₂OF₂ from our own calculations"]}}, "ground_state": {"method": "r²SCAN", "program": "our DFT code", "energy_above_hull_meV_per_atom": 73, "magnetic_order": "none"}, "notes_on_the_results": {"notes": ["Charges from +1 to −1 were calculated, in a supercell of 80 atoms whose images lie 9.6 Å apart. There, at one mean-value k-point, away from Γ, VASP relaxed ten defect structures with PBEsol, and then, with r²SCAN, the best at each charge that the defect held. A relaxation stops, often at its first step in the second functional, once it is predicted to gain under 4 meV more in the first or 8 meV in the second, and that gain is counted. One that runs out of steps may have up to 50 meV left. The size correction (after Kumagai and Oba) uses a static permittivity of 11.3 to 17.8 by axis, from our DFT code's perturbation theory with r²SCAN. That functional gives this crystal a direct gap of only 0.42 eV, so the permittivity is a rough one, from a coarse k-mesh that avoids the points of high symmetry. Of two sites it is on the one that is lowest at a charge of +1, by 0.55 eV in PBEsol. Its other charges were started only there, and on another site its levels may differ.", "Aligned by the mean electrostatic potential, HSE06's valence-band top lies 0.88 eV below r²SCAN's, and its conduction-band bottom 0.31 eV above r²SCAN's, whose gap is 0.36 eV with the supercell's settings. Unless it is said below, a deep level stays put while those edges move, so its depth changes by that edge's shift.", "The level (+1/0) isn't settled: at a charge of 0, not every starting structure settled in the search for a distortion that traps its electron. It isn't known whether the defect can turn negative.", "At a charge of +1, it has 2 Cu at 1.88 Å, where O had 2 Cu at 1.79 Å.", "By these energies the crystal can't form from O₂ at 1000 K and 1 bar (−1.10 eV for O), so, of the growths that its competing phases allow, the one that needs the least of that gas is taken, whether or not it is the best. These energies put the crystal 71 meV per atom above its competing phases of other formulas, so it is taken as level with them, which narrows the chemical potentials' range or fixes them.", "At a charge of −1 the extra electrons spread widely from each of the search's usual starting structures that settled in PBEsol, whose conduction band lies too low. So three distorted starting structures were relaxed again at a k-point where that band lies 0.25 eV higher. None gave a settled structure with those electrons localised in the gap. A DX centre isn't ruled out.", "These further numbers aren't settled. With a calculated band mass of 1.1 free-electron masses, a hydrogen-like model would bind the electron at a charge of 0 by roughly 0.067 eV.", "These numbers aren't settled, and are only for information. With the Fermi level at the valence-band top, the formation energy came out at 0.45 eV or less at a charge of 0. A bound isn't a run's energy, but that of the next charge with a weakly bound carrier added.", "With the Fermi level less than 1.02 eV above the valence-band top its energy is below zero, so it would form until it had pushed the Fermi level back. No growth is in equilibrium with so unstable a crystal. Its own atoms' chemical potentials are on average 0.07 eV higher than those that are used, and one element's may be many times that, which would shift the formation energies, but not the levels.", "The remaining notes are on the crystal's structure and ground state.", "In r²SCAN, a gap as narrow as this crystal's is often half the real one, or less."], "on_the_method": {"known_error": "Twenty donors' levels were 0.15 eV from measured ones on average, but the seven deeper than 0.1 eV were 0.4 off and the worst 1.4; formation energies were 0.5 eV off for Schottky and Frenkel pairs, nearly all in halides, and a like calculation of neutral oxygen vacancies was 0.8 eV off."}}, "run_times": {"this_property": ["Our DFT code, r²SCAN single point (10 atoms, 160 k-points): 12 s on 4 vCPUs (Intel Xeon).", "Our DFT code, HSE06 single point with band energies (10 atoms, 192 k-points, bands at 3 k-points): 3.2 min on 16 vCPUs (Intel Xeon).", "Our DFT code, r²SCAN single point with band energies (10 atoms, 192 k-points, bands at 4 k-points): 13 s on 4 vCPUs (Intel Xeon).", "Our DFT code, r²SCAN DFPT permittivity and Born charges with their ground state (10 atoms, 81 k-points): 12 min on 4 vCPUs (Intel Xeon).", "Our DFT code, r²SCAN DFPT Γ-point phonons with their ground state (10 atoms, 81 k-points): 15 min on 16 vCPUs (AMD EPYC).", "pydefect, finite-size charge corrections, 9 runs: 2 to 3 s each on 4 vCPUs (Intel Xeon), summing to 19 s.", "Its runs, timed or not, include those on the perfect crystal, and any on an element, but not those behind its hull of competing phases."]}}